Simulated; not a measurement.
{"material": "amorphous SiO₂/largely crystalline HfO₂ with an oxide layer of 75% Y and 25% Tl", "family": "dipole layers between amorphous silica and largely crystalline hafnia", "design": {"dopant": "Tl", "codopant": "Y", "share": 75}, "added_cations_1e14_per_cm2": {"Tl": 1.81, "Y": 5.44}, "method": "Learned potentials made this structure. NEP89 quenched the two films, and PET-MAD relaxed them, and then, with every mass set to 25 u, melted the middle of the stack at 5000 K, held it at 3200 K for 4.5 ps, cooled it to 1400 K in 9 ps and then to 100 K, and relaxed it. r²SCAN at 500 eV (PAW, Γ point, dipole correction) then relaxed it for up to 12 steps, towards 0.12 eV/Å. Atoms tagged 0 stayed where the potentials put them, and those tagged 2 moved as one body. The undoped stacks' and crystalline oxides' values were calculated beforehand in the DFT code, with the same PAW files. A threshold shift is the vacuum step of a blank, which is the same stack with a layer of HfO₂, less this stack's.", "check_against_measurements": "This method missed its check: for six elements, differences between mean shifts were 0.32 V off, where 0.25 was allowed and predicting no change gives 0.44. That supports a large change's direction, and not its size. The other quantities are unchecked. No measured shift was compared for Tl. Measured with Y alone, in other stacks: −0.14 V for 0.1 nm of its oxide, and −0.22 V for 0.7 nm (Zheng et al., IEEE Transactions on Electron Devices, 2022).", "limits": "There is no silicon channel, gate metal or fixed charge, and the layer was put at the interface by hand. The potentials have no explicit long-range electrostatics. PET-MAD's energies favour large dipoles more than r²SCAN's do, so it probably exaggerates differences between layers. The slab's free faces can set its gap. The melt's height is fixed by an assumed volume for each oxide, which the added thickness mostly repeats.", "note": "This is one small glass. Its step scatters from glass to glass by 0.6 to 1.2 V, depending on the layer, so only the mean of many is a prediction. A state's shares are as the DFT code divides it among the atoms, and another division would give other shares.", "zero_of_the_shifts": "The blank only adds HfO₂ to HfO₂, which should shift nothing, yet its vacuum step lies 0.26 ± 0.05 V from that of the stack with no layer, for an unknown cause. So the zero of these shifts is unsure by about that much, and those from the blank were mostly more negative than the measured ones.", "threshold_shift_of_all_cells_V": {"mean": -0.614, "standard_error": 0.071, "cells": 126, "mean_from_the_stack_with_no_layer": -0.345}, "r2SCAN": {"vacuum_step_hafnia_less_silica_eV": -1.808, "slab_gap_eV": 3.988, "highest_filled_state_shares": {"O": 0.71, "Si": 0.01, "Hf": 0.02, "Y": 0.01, "Tl": 0.25}, "lowest_empty_state_shares": {"O": 0.39, "Si": 0.0, "Hf": 0.59, "Y": 0.0, "Tl": 0.01}, "threshold_shift_V": 0.2, "largest_force_left_eV_per_angstrom": 0.111, "dopants": {"Tl": {"effective_coordination_number": 3.53, "oxygen_bond_angstrom": 2.63, "share_of_its_oxygens_on_Si": 0.62, "share_of_its_oxygens_on_Hf": 0.38}, "Y": {"effective_coordination_number": 5.03, "oxygen_bond_angstrom": 2.252, "share_of_its_oxygens_on_Si": 0.38, "share_of_its_oxygens_on_Hf": 0.62}}, "Si_O_Si_bridges": 43, "oxygens_on_one_Si": 10, "O_O_bonds": 0}, "structure_from_the_learned_potentials": {"cell_angstrom": [10.5, 10.5, 29.0], "elements": "O O O Si O Si O Si O O O Si Si O Si O Si O O Si O O O Si Si O O O Si Si O Si O Si O Si O Si O Si O O Si O Si O O O O Si O O O O O O O O O O Si O Si O Si O O O O O Si O Hf Hf O Hf O O O O O O Hf O Hf Hf O Hf O Hf O O O O O Hf Hf Hf O O Hf O Hf O O O O Hf Hf O O O Hf O O O Hf O O Hf O O O Hf O O O O O O Hf O Hf O O O Hf O O Hf O O Hf O O O Y O Y Y Y O Tl O Y O O Tl Y O O O", "tags": "111010011010001111101001000000111001010101100100101101010011110010001110222112122122121111221112111212121121212122121122212221212111212212121221111111111111111111", "positions_angstrom": [[2.675, 5.912, 9.895], [3.646, 1.746, 11.354], [4.681, 0.133, 9.707], [3.048, 6.274, 8.367], [5.813, 5.808, 9.757], [3.704, 4.766, 5.902], [3.866, 1.414, 7.412], [3.538, 0.209, 10.85], [0.521, 8.548, 11.962], [5.513, 8.206, 5.287], [9.019, 6.536, 13.504], [8.765, 9.824, 6.22], [5.03, 0.634, 8.229], [2.208, 0.648, 5.463], [3.466, 9.637, 13.813], [6.722, 10.203, 11.846], [5.649, 7.217, 8.942], [8.551, 8.389, 11.008], [8.472, 1.5, 9.744], [8.962, 6.721, 6.411], [3.754, 4.414, 11.941], [8.94, 5.704, 7.691], [10.147, 10.12, 5.376], [2.416, 4.86, 11.091], [7.987, 1.631, 8.206], [7.657, 6.452, 5.44], [0.04, 3.918, 8.848], [5.44, 9.821, 7.338], [5.764, 9.775, 5.731], [8.961, 4.293, 8.487], [3.559, 9.788, 12.182], [6.989, 8.731, 11.321], [0.874, 1.527, 8.821], [3.611, 1.467, 5.812], [2.461, 5.691, 5.299], [7.442, 6.36, 13.079], [8.666, 0.412, 7.41], [9.039, 1.588, 11.243], [1.766, 6.825, 7.546], [1.034, 10.423, 8.964], [6.324, 6.992, 7.485], [8.059, 4.394, 9.805], [4.571, 3.012, 11.736], [6.371, 1.542, 8.279], [6.106, 6.777, 5.879], [9.549, 0.175, 11.859], [8.414, 3.063, 7.557], [5.112, 5.533, 5.476], [2.232, 10.257, 10.025], [1.471, 6.856, 5.937], [6.224, 8.347, 9.924], [10.288, 9.644, 9.595], [4.819, 0.511, 5.135], [1.354, 5.395, 12.157], [8.879, 8.308, 6.816], [5.747, 3.347, 10.653], [3.632, 4.993, 7.522], [3.628, 3.132, 5.49], [2.65, 8.276, 14.253], [10.405, 2.497, 11.111], [9.901, 9.259, 11.11], [6.655, 7.66, 12.527], [1.202, 9.896, 5.882], [1.726, 8.403, 5.402], [6.659, 4.688, 10.55], [1.096, 9.805, 7.486], [4.09, 7.516, 8.566], [7.354, 10.024, 5.403], [8.169, 2.278, 12.378], [2.093, 3.486, 10.285], [0.75, 2.822, 9.76], [10.402, 6.494, 5.669], [4.165, 9.44, 23.431], [9.422, 9.436, 23.443], [5.312, 0.687, 23.865], [5.692, 1.016, 18.662], [2.016, 4.156, 19.984], [0.386, 2.435, 22.046], [10.052, 5.645, 19.148], [5.638, 5.939, 22.046], [5.308, 4.19, 23.86], [5.04, 9.833, 14.301], [4.161, 5.937, 23.43], [8.168, 2.436, 21.86], [8.561, 2.421, 16.521], [1.503, 0.687, 22.328], [1.988, 2.116, 17.818], [3.138, 1.467, 16.175], [5.288, 5.25, 16.801], [8.284, 5.834, 19.802], [0.389, 9.437, 22.048], [8.163, 5.939, 21.859], [4.035, 0.49, 19.692], [4.802, 0.598, 16.825], [10.115, 1.062, 16.284], [1.498, 7.686, 22.324], [5.993, 4.197, 18.433], [2.844, 2.285, 19.74], [7.145, 7.854, 16.495], [2.872, 0.692, 23.803], [2.74, 9.386, 19.626], [0.065, 7.682, 23.858], [5.587, 7.051, 17.735], [5.308, 7.688, 23.861], [7.504, 0.23, 15.422], [1.495, 0.715, 20.096], [8.126, 0.688, 23.821], [6.054, 9.51, 16.039], [4.162, 2.437, 23.432], [7.062, 4.274, 20.171], [2.911, 5.934, 21.841], [4.845, 5.654, 19.287], [1.499, 4.185, 22.325], [2.917, 9.448, 21.843], [6.959, 2.439, 17.821], [5.643, 9.44, 22.051], [0.275, 0.752, 18.174], [4.508, 8.071, 16.435], [2.868, 4.189, 23.799], [9.42, 2.433, 23.442], [0.383, 5.934, 22.042], [7.247, 7.617, 20.069], [8.123, 7.688, 23.816], [6.753, 4.188, 22.342], [0.065, 4.184, 23.86], [4.562, 2.816, 18.854], [2.915, 2.435, 21.842], [9.537, 9.847, 18.831], [2.869, 7.689, 23.793], [7.255, 2.922, 15.098], [7.872, 9.497, 19.701], [7.414, 5.747, 17.996], [9.417, 5.934, 23.442], [6.926, 0.669, 20.226], [8.122, 4.187, 23.816], [8.172, 9.445, 21.86], [2.93, 6.133, 19.624], [0.069, 0.684, 23.863], [1.724, 7.712, 20.232], [6.757, 0.689, 22.345], [1.85, 9.693, 17.789], [5.642, 2.438, 22.052], [6.752, 7.688, 22.343], [6.835, 5.887, 14.504], [2.664, 0.346, 14.608], [0.309, 7.088, 15.63], [5.505, 4.156, 14.825], [7.109, 5.153, 12.036], [0.786, 7.079, 13.38], [8.67, 6.307, 15.864], [2.235, 7.825, 16.514], [6.457, 9.656, 18.199], [9.79, 9.819, 14.655], [3.699, 3.118, 15.558], [6.706, 1.093, 13.496], [9.797, 2.454, 18.406], [3.98, 7.958, 18.982], [9.982, 3.731, 13.412], [0.579, 4.283, 17.954], [9.458, 4.223, 16.375], [5.238, 2.681, 13.16], [2.178, 5.975, 17.801]]}, "structure_after_r2SCAN": {"cell_angstrom": [10.5, 10.5, 29.0], "elements": "O O O Si O Si O Si O O O Si Si O Si O Si O O Si O O O Si Si O O O Si Si O Si O Si O Si O Si O Si O O Si O Si O O O O Si O O O O O O O O O O Si O Si O Si O O O O O Si O Hf Hf O Hf O O O O O O Hf O Hf Hf O Hf O Hf O O O O O Hf Hf Hf O O Hf O Hf O O O O Hf Hf O O O Hf O O O Hf O O Hf O O O Hf O O O O O O Hf O Hf O O O Hf O O Hf O O Hf O O O Y O Y Y Y O Tl O Y O O Tl Y O O O", "tags": "111010011010001111101001000000111001010101100100101101010011110010001110222112122122121111221112111212121121212122121122212221212111212212121221111111111111111111", "positions_angstrom": [[2.664, 5.908, 9.895], [3.602, 1.712, 11.346], [4.668, 0.121, 9.701], [3.048, 6.274, 8.367], [5.787, 5.772, 9.728], [3.704, 4.766, 5.902], [3.866, 1.414, 7.412], [3.511, 0.179, 10.829], [0.51, 8.477, 11.923], [5.513, 8.206, 5.287], [8.984, 6.414, 13.472], [8.765, 9.824, 6.22], [5.03, 0.634, 8.229], [2.208, 0.648, 5.463], [3.388, 9.568, 13.773], [6.71, 10.146, 11.835], [5.642, 7.194, 8.935], [8.541, 8.341, 11.002], [8.465, 1.492, 9.75], [8.962, 6.721, 6.411], [3.748, 4.379, 11.91], [8.94, 5.704, 7.691], [10.147, 10.12, 5.376], [2.41, 4.826, 11.061], [7.987, 1.631, 8.206], [7.657, 6.452, 5.44], [0.04, 3.918, 8.848], [5.44, 9.821, 7.338], [5.764, 9.775, 5.731], [8.961, 4.293, 8.487], [3.514, 9.743, 12.151], [6.982, 8.673, 11.32], [0.836, 1.507, 8.812], [3.611, 1.467, 5.812], [2.461, 5.691, 5.299], [7.401, 6.27, 13.063], [8.666, 0.412, 7.41], [9.048, 1.554, 11.242], [1.766, 6.825, 7.546], [1.004, 10.406, 8.957], [6.324, 6.992, 7.485], [8.049, 4.383, 9.803], [4.552, 2.97, 11.692], [6.371, 1.542, 8.279], [6.106, 6.777, 5.879], [9.557, 0.128, 11.84], [8.414, 3.063, 7.557], [5.112, 5.533, 5.476], [2.204, 10.237, 10.009], [1.471, 6.856, 5.937], [6.216, 8.31, 9.928], [10.262, 9.606, 9.572], [4.819, 0.511, 5.135], [1.323, 5.306, 12.134], [8.879, 8.308, 6.816], [5.71, 3.299, 10.589], [3.632, 4.993, 7.522], [3.628, 3.132, 5.49], [2.588, 8.195, 14.207], [10.413, 2.468, 11.106], [9.891, 9.21, 11.085], [6.654, 7.603, 12.529], [1.202, 9.896, 5.882], [1.726, 8.403, 5.402], [6.624, 4.644, 10.514], [1.096, 9.805, 7.486], [4.09, 7.516, 8.566], [7.354, 10.024, 5.403], [8.188, 2.221, 12.401], [2.104, 3.458, 10.236], [0.742, 2.806, 9.745], [10.402, 6.494, 5.669], [4.126, 9.362, 23.39], [9.383, 9.357, 23.402], [5.273, 0.609, 23.824], [5.626, 0.94, 18.63], [1.955, 4.086, 19.949], [0.346, 2.357, 22.005], [9.977, 5.586, 19.079], [5.598, 5.861, 22.005], [5.269, 4.112, 23.819], [4.946, 9.776, 14.283], [4.122, 5.858, 23.389], [8.129, 2.357, 21.819], [8.506, 2.36, 16.512], [1.464, 0.609, 22.287], [1.938, 2.059, 17.778], [3.06, 1.381, 16.124], [5.224, 5.123, 16.76], [8.218, 5.766, 19.755], [0.349, 9.358, 22.007], [8.124, 5.86, 21.818], [3.97, 0.411, 19.658], [4.729, 0.537, 16.792], [10.041, 0.992, 16.256], [1.458, 7.608, 22.283], [5.936, 4.11, 18.412], [2.783, 2.21, 19.696], [7.059, 7.769, 16.466], [2.832, 0.614, 23.762], [2.68, 9.311, 19.578], [0.026, 7.603, 23.817], [5.499, 6.937, 17.658], [5.268, 7.609, 23.82], [7.449, 0.098, 15.351], [1.434, 0.637, 20.056], [8.087, 0.609, 23.78], [5.976, 9.433, 16.003], [4.123, 2.358, 23.392], [7.01, 4.203, 20.137], [2.872, 5.855, 21.8], [4.78, 5.575, 19.242], [1.46, 4.107, 22.285], [2.877, 9.37, 21.802], [6.912, 2.357, 17.82], [5.604, 9.362, 22.01], [0.222, 0.683, 18.146], [4.43, 7.986, 16.384], [2.829, 4.11, 23.758], [9.38, 2.354, 23.402], [0.344, 5.856, 22.002], [7.191, 7.545, 20.042], [8.083, 7.609, 23.775], [6.714, 4.109, 22.301], [0.026, 4.106, 23.819], [4.516, 2.745, 18.871], [2.876, 2.356, 21.801], [9.464, 9.798, 18.806], [2.83, 7.611, 23.752], [7.17, 2.822, 15.11], [7.8, 9.422, 19.657], [7.342, 5.669, 17.957], [9.378, 5.855, 23.401], [6.856, 0.581, 20.193], [8.082, 4.108, 23.775], [8.132, 9.366, 21.819], [2.873, 6.06, 19.586], [0.03, 0.606, 23.822], [1.673, 7.641, 20.192], [6.718, 0.61, 22.304], [1.798, 9.638, 17.742], [5.603, 2.359, 22.011], [6.713, 7.61, 22.302], [6.796, 5.807, 14.492], [2.557, 0.26, 14.568], [0.253, 6.98, 15.604], [5.449, 4.081, 14.769], [7.026, 5.078, 12.022], [0.73, 7.002, 13.337], [8.61, 6.234, 15.852], [2.15, 7.753, 16.468], [6.418, 9.609, 18.143], [9.727, 9.734, 14.636], [3.636, 3.012, 15.477], [6.69, 1.032, 13.466], [9.756, 2.386, 18.389], [3.914, 7.886, 18.929], [10.086, 3.625, 13.423], [0.531, 4.228, 17.903], [9.39, 4.151, 16.353], [5.239, 2.623, 13.101], [2.132, 5.897, 17.759]]}, "run_times": ["melt and quench of 2 cells with the learned potential PET-MAD, 64 runs (162 atoms): 1,993 to 5,493 s each on 4 vCPUs (AMD EPYC, Intel Xeon).", "r²SCAN relaxation, 126 runs (162 atoms): 98 to 1,571 s each on 16 vCPUs (AMD EPYC, Intel Xeon).", "HSE06 single point, 3 runs (162 atoms): 834 to 1,563 s each on 16 vCPUs (Intel Xeon)."]}